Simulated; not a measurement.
{"formula": "Au14InSn", "space_group": "P4/mmm", "property": "plasma frequency and Fermi velocity", "method": {"name": "r²SCAN", "program": "The DFT code and BoltzTraP2 26.3.1", "known_error": "In our tests on 28 metals, its plasma frequencies missed the measured ones by 13% in the median and were mostly too high, most of all in the magnets Fe and FeSn, at 1.7 and 2.6 times the measured."}, "notes": ["BoltzTraP2 interpolated the bands from 16400 irreducible k-points. The sums over the Fermi surface are at 300 K, without spin–orbit coupling. The plasma frequency is Drude's, unscreened. All electrons are taken to have one mean free path λ, which isn't calculated. Correlations that make electrons heavier are left out."], "caution": "The crystal's structure or ground state is in some doubt; see the notes after the results.", "values": {"plasma_frequency_eV": 6.91, "rms_fermi_velocity_1e5_m_per_s": 10.2, "resistivity_times_mean_free_path_1e-16_ohm_m2": 11.0, "lowest_plasma_frequency_eV": 6.66, "highest_plasma_frequency_eV": 7.03, "resistivity_times_mean_free_path_along_best_axis_1e-16_ohm_m2": 10.8, "resistivity_times_mean_free_path_along_worst_axis_1e-16_ohm_m2": 11.4}, "structure": {"cell": {"a": 5.967, "c": 8.131}, "sites": [["Au", "1a", 0, 0, 0], ["Au", "1c", 0.5, 0.5, 0], ["Au", "2e", 0, 0.5, 0.5], ["Au", "2f", 0, 0.5, 0], ["Au", "8r", 0.2487, 0.2487, 0.2464], ["In", "1b", 0, 0, 0.5], ["Sn", "1d", 0.5, 0.5, 0.5]], "relaxed_in": "r²SCAN", "starting_structure": "a calculated one from the Alexandria database"}, "ground_state": {"method": "r²SCAN", "program": "dft", "energy_above_hull_meV_per_atom": 32, "magnetic_order": "none"}, "notes_on_the_results": {"notes": ["The plasma frequency is 7.03 eV in the ab plane and 6.66 along c, with a root mean square of 6.91. On their own k-mesh, these sums have 0.32 states per eV and atom at the Fermi level.", "The resistivity times λ is 10.8 × 10⁻¹⁶ Ω m² in the ab plane and 11.4 along c, with a harmonic mean of 11.0.", "The remaining notes are on the crystal's structure and ground state.", "The crystal's relaxation moved far from the starting structure.", "The crystal's relaxation began in space group Amm2 with 16 atoms in the primitive cell, and ended within 0.03 Å of the higher symmetry of space group P4/mmm."]}, "run_times": {"this_property": ["r²SCAN single point with band energies, 55 runs (16 atoms, 150 k-points): from 38 s (bands at 55 k-points) to 4.7 min (bands at 565 k-points) on 16 vCPUs (Intel Xeon), summing to 2.6 h.", "BoltzTraP2, band interpolation and Boltzmann transport, 5 runs (16 atoms): from 11 s (10 bands, 55 irreducible k-points) to 37 s (10 bands, 2,184 irreducible k-points) on 4 vCPUs (AMD EPYC), summing to 98 s.", "BoltzTraP2, band interpolation and Boltzmann transport, 2 runs (16 atoms, 10 bands): 1.8 min (5,842 irreducible k-points) and 16 min (16,400 irreducible k-points) on 32 vCPUs (AMD EPYC).", "Together these used 51 vCPU-hours."]}}